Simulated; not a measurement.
{"formula": "C10H11NTe", "space_group": "P-1", "property": "effective masses", "method": {"name": "r²SCAN+rVV10 without spin–orbit coupling or phonons, as the bare bands' conductivity masses, averaged over each edge's carriers at 300 K", "program": "The DFT code and BoltzTraP2 26.3.1"}, "notes": ["A carrier's mass is the harmonic mean over directions.", "The distance to the next band is the least at one k-point, among the states within 0.1 eV of the edge.", "Coordinates of k are in the reciprocal axes of the conventional cell.", "The remaining notes are on the crystal's structure and ground state.", "In a crystal of molecules, the gap in r²SCAN+rVV10 was typically 35 to 45% narrower than by G₀W₀ in our tests."], "values": {"electron_mass_mₑ": 3.9, "electron_masses_by_direction_mₑ": {"at 23° from c": 2.5, "at 24° from [1−11]": 4.8, "at 24° from [11−1]": 6.1}, "electron_density_of_states_mass_mₑ": 5.0, "effective_density_of_conduction_states_at_300_K_per_cm3": 2.8e+20, "conduction_bottom_at": "near k = (0.29, 0.44, 0.66)", "distance_to_the_next_conduction_band_eV": 0.02, "hole_mass_mₑ": 5.8, "hole_masses_by_direction_mₑ": {"at 21° from the normal to the bc plane": 3.0, "at 8° from [011]": 8.8, "at 22° from [11−1]": 14}, "hole_density_of_states_mass_mₑ": 7.3, "effective_density_of_valence_states_at_300_K_per_cm3": 5e+20, "valence_top_at": "zone-boundary point k = (0, 0, 0.5)", "distance_to_the_next_valence_band_eV": 0.01}, "structure": {"cell": {"a": 7.499, "b": 8.345, "c": 9.141, "alpha": 66.02, "beta": 66.24, "gamma": 83.54}, "sites": [["C", "2i", 0.0598, 0.1683, 0.1937], ["C", "2i", 0.0867, 0.6148, 0.19], ["C", "2i", 0.1196, 0.344, 0.1423], ["C", "2i", 0.1431, 0.648, 0.5955], ["C", "2i", 0.1535, 0.0782, 0.088], ["C", "2i", 0.2746, 0.4257, 0.9788], ["C", "2i", 0.2934, 0.2301, 0.4697], ["C", "2i", 0.3096, 0.158, 0.9286], ["C", "2i", 0.3498, 0.1482, 0.5856], ["C", "2i", 0.3674, 0.3332, 0.8753], ["H", "2i", -0.0002, 0.6599, 0.2924], ["H", "2i", 0.0607, 0.8989, 0.684], ["H", "2i", 0.061, 0.6964, 0.0724], ["H", "2i", 0.1132, 0.7676, 0.5007], ["H", "2i", 0.1017, 0.9443, 0.1308], ["H", "2i", 0.2, 0.5544, 0.5349], ["H", "2i", 0.2415, 0.6342, 0.1607], ["H", "2i", 0.2569, 0.6825, 0.626], ["H", "2i", 0.237, 0.3022, 0.3722], ["H", "2i", 0.3221, 0.5618, 0.9322], ["H", "2i", 0.4849, 0.4, 0.7499], ["N", "2i", 0.0323, 0.4309, 0.2497], ["Te", "2i", 0.4564, 0.0155, 0.7724]], "relaxed_in": "r²SCAN+rVV10", "starting_structure": "a measured one from the Crystallography Open Database"}, "ground_state": {"method": "r²SCAN+rVV10", "program": "dft", "energy_above_hull_meV_per_atom": 292, "magnetic_order": "none"}, "notes_on_the_results": {"notes": ["The remaining notes are on the crystal's structure and ground state.", "Its volume ends 8% smaller than in the measured structure from which it began. The calculation leaves out thermal and zero-point expansion."], "on_the_method": {"known_error": "We have no test on crystals of molecules or on bands as narrow as its electrons' and holes', whose masses depend strongly on the functional, and whose real carriers often hop as small polarons."}}, "run_times": {"this_property": ["r²SCAN+rVV10 single point with band energies, 6 runs (46 atoms, 3×3×3 k-mesh): from 6 s (bands at 62 k-points) to 49 s (bands at 283 k-points) on 16 vCPUs, summing to 3.0 min.", "BoltzTraP2, band interpolation and Boltzmann transport (46 atoms, 8 bands, 410 irreducible k-points): 6 s on 4 vCPUs (AMD EPYC).", "Together these used 48 vCPU-minutes."]}}